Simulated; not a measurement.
{"formula": "Cd0.629Mg0.371Se", "space_group": "F-43m", "property": "random alloy", "of": {"alloy": "Cd1-xMgxSe", "x": 0.371}, "method": {"name": "r²SCAN+rVV10 on a special quasirandom cell of 70 atoms, at 0 K and without the entropy of mixing; the gap is HSE06's without spin–orbit coupling, self-consistent on one k-point, plus what a dense mesh adds in the end members, and with degenerate band edges averaged", "program": "The DFT code, and icet 4.0 for the arrangement", "known_error": "In our tests on 14 alloys of tetrahedral semiconductors, the gap (with spin–orbit coupling, where that was calculated) was on average 0.2 eV narrower than the measured one (mostly at low temperature); outside the nitrides the bowing was on average 0.1 eV off, and usually too small; and six alloys' interaction parameters lay on average 0.03 eV from those fitted to phase diagrams, usually above."}, "notes": ["The gap with spin–orbit coupling is HSE06's, less the 0.12 eV that the coupling takes from the end members' gaps in r²SCAN+rVV10, in proportion.", "Among measured and predicted phases the hull is of CdSe (P6_3mc) and MgSe (Fm-3m), and lies 9 meV per atom below the end members in this structure, from which the mixing energy is taken.", "The distances are means over each shared site's 4 nearest atoms.", "The formation energy is relative to hcp Cd, hcp Mg and trigonal Se.", "Our list of phases has no other structure of this formula, so none was compared."], "values": {"band_gap_eV": 2.23, "band_gap_with_spin_orbit_eV": 2.11, "gap_type": "direct", "valence_top_at": "Γ", "conduction_bottom_at": "Γ", "bowing_at_this_x_eV": 0.39, "end_members_gaps_in_this_structure_eV": {"CdSe": 1.52, "MgSe": 3.67}, "mixing_energy_meV_per_atom": 1.8, "interaction_parameter_eV_per_shared_site": 0.015, "formation_energy_eV_per_atom": -0.993, "density_g_per_cm3": 4.79, "volume_Å3_per_atom": 27.47, "volume_above_vegards_law_percent": -0.1, "mean_nearest_neighbour_distances_Å": {"Cd–Se": 2.64, "Mg–Se": 2.57}}, "structure": {"cell": {"a": 6.035}, "sites": [[{"Cd": 0.629, "Mg": 0.371}, "4a", 0, 0, 0], ["Se", "4c", 0.25, 0.25, 0.25]], "relaxed_in": "r²SCAN+rVV10", "starting_structure": "one between the relaxed CdSe and MgSe, both begun in the structure of CdSe, which is a calculated one from the Materials Project"}, "ground_state": {"method": "r²SCAN+rVV10", "program": "dft", "energy_above_hull_meV_per_atom": 11}, "notes_on_the_results": {"notes": ["The structure is the supercell's average, in CdSe's symmetry, and the atoms lie up to 0.11 Å from its sites. A learned potential took the relaxation's first steps, and DFT finished it."]}, "run_times": {"this_property": ["r²SCAN+rVV10 single point, 6 runs (2 atoms): from 3 s (9×9×9 k-mesh) to 6 s (280 k-points) on 4 vCPUs, summing to 28 s.", "r²SCAN+rVV10 relaxation, 2 runs (2 atoms, 4 steps): 5 s (7×7×7 k-mesh) and 5 s (6×6×6 k-mesh) on 4 vCPUs.", "r²SCAN+rVV10 relaxation (70 atoms, 2×2×2 k-mesh, 4 steps): 71 s on 16 vCPUs (AMD EPYC).", "r²SCAN+rVV10 single point with band energies, 6 runs (2 atoms): from 4 s (6×6×6 k-mesh, bands at 45 k-points) to 5 s (35 k-points, bands at 3 k-points) on 4 vCPUs, summing to 26 s.", "r²SCAN+rVV10 single point with band energies (70 atoms, 1 k-point, bands at 1 k-point): 20 s on 16 vCPUs (AMD EPYC).", "The learned potential PET-MAD, first guess at the structure, which DFT may not use (2 atoms): 12 s on 4 vCPUs (AMD EPYC).", "The learned potential PET-MAD, relaxations of the shaken end members, with the choice of their supercell (70 atoms): 40 s on 4 vCPUs (AMD EPYC).", "HSE06 single point with band energies, 4 runs (2 atoms, bands at 3 k-points): from 5 s (35 k-points) to 7 s (5×5×5 k-mesh) on 16 vCPUs (AMD EPYC), summing to 25 s.", "icet and the learned potential PET-MAD, search for a special quasirandom structure, and its relaxation to start DFT from (70 atoms): 28 s on 4 vCPUs (AMD EPYC).", "r²SCAN+rVV10+SOC single point with band energies, 2 runs (2 atoms, 35 k-points, bands at 3 k-points): 5 to 6 s each on 4 vCPUs (AMD EPYC).", "HSE06 single point with unfolded bands (70 atoms, 1 k-point, bands at 1 k-point): 7.6 min on 32 vCPUs (AMD EPYC).", "Together these used 4.7 vCPU-hours.", "Its runs, timed or not, include those on its pure end members."]}}